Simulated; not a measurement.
{"formula": "Te", "space_group": "P3_121", "property": "thermal expansion", "method": {"name": "the quasi-harmonic approximation to first order (Grüneisen's relation), by finite displacements in r²SCAN+rVV10", "program": "The DFT code for the forces and stresses, with our own scripts for the phonons and their sums", "known_error": "In our test of r²SCAN on 31 insulators without moments, mostly simple and all bonded in three dimensions, the mean coefficient near 300 K was typically 9% from the measured one, and nine in ten were within 20%, while urea, our one molecular crystal, was 13 and 17 × 10⁻⁶/K off along its axes (COD 1008785 and COD 1008786)."}, "notes": ["The phonons are frozen waves at 10 special wavevectors, in supercells of up to 18 atoms, with the crystal pulled and pushed by up to 0.8%.", "The modes and the stiffness are kept as at 0 K, so above 300 K a real crystal's coefficient usually rises further than these do.", "The listed modes are at the volume of 0 K, and their Grüneisen parameters are for pressure from all sides. A single mode's is less sure than a group's, above all at a low frequency.", "Left out are defects, melting and other changes of phase, and any anharmonicity beyond the modes' shift with strain.", "A mean coefficient is over the directions, and at one temperature unless a range is named. The bulk moduli are Reuss's bound. Those at 0 and 300 K are the static lattice's at those temperatures' volumes, so they have only the softening that comes from swelling. The modes are grouped by frequency, and their Grüneisen parameters are weighted by heat capacity. Those, the thermal pressures and any compliances are at the volume of 0 K with zero-point motion, and the mean coefficient is the thermal pressure over three times the modulus there.", "Wavevectors q are in the reciprocal axes of the conventional cell.", "The values leave out spin–orbit coupling.", "The remaining notes are on the crystal's structure and ground state.", "The ground state's two gaps alone don't show whether spin–orbit coupling has inverted the bands.", "With spin–orbit coupling a gap in r²SCAN+rVV10 is usually too narrow, unless the bands are inverted, so it needn't be nearer the real one than the gap without."], "caution": "Some of these results are doubtful; see the notes after them.", "values": {"mean_linear_expansion_at_300_K_1e-6_per_K": 20, "expansion_by_axis_at_300_K_1e-6_per_K": {"a": 31, "b": 31, "c": -1.3}, "thermal_pressure_by_axis_at_300_K_MPa_per_K": {"a": 1.2, "b": 1.2, "c": 1.3}, "compliances_at_0_K_per_TPa": {"S11 + S12": 39.4, "S13": -12.9, "S33": 22.6}, "mean_linear_expansion_by_temperature_1e-6_per_K": {"100 K": 19.4, "200 K": 20, "300 K": 20, "400 K": 20, "500 K": 20, "700 K": null, "1000 K": null, "1300 K": null}, "mean_linear_expansion_from_300_to_1000_K_1e-6_per_K": null, "fully_quasi_harmonic_expansion_at_300_K_1e-6_per_K": null, "mean_gruneisen_parameter_at_300_K": 1.02, "mean_frequency_by_third_of_the_modes_cm-1": {"lowest": 43, "middle": 84, "highest": 137}, "gruneisen_parameter_by_third_of_the_modes": {"lowest": 2.1, "middle": 1.2, "highest": -0.3}, "part_of_mean_expansion_by_third_of_the_modes_1e-6_per_K": {"lowest": 14.3, "middle": 8.0, "highest": -2.2}, "thermal_pressure_at_300_K_MPa_per_K": 1.2, "zero_point_swelling_percent_of_volume": 0.21, "volume_at_300_K_Å3_per_atom": 34.88, "density_at_300_K_g_per_cm3": 6.08, "static_bulk_modulus_GPa": 20, "bulk_modulus_at_0_K_GPa": 20, "bulk_modulus_at_300_K_GPa": 17, "heat_capacity_at_constant_pressure_at_300_K_J_per_K_mol_atoms": 25.0, "specific_heat_at_300_K_J_per_g_K": 0.196, "calculated_wavevectors": [{"at": "q = (1/6, 0, 0)", "percent_of_zone": 7.4, "modes_as_cm-1_and_gruneisen_parameter": [[20, 2.6], [24, 2.9], [34, 3.3], [85, 1.6], [93, 0.7], [102, 0.6], [128, -0.7], [139, -0.4], [140, -0.3]]}, {"at": "q = (1/6, 0, 1/3)", "percent_of_zone": 7.4, "modes_as_cm-1_and_gruneisen_parameter": [[30, 0.6], [34, 1.1], [49, 1.1], [78, 0.9], [81, 1.3], [94, 0.8], [134, -0.5], [138, 0.1], [148, -0.2]]}, {"at": "q = (0, 1/6, 1/3)", "percent_of_zone": 7.4, "modes_as_cm-1_and_gruneisen_parameter": [[27, 0.9], [39, 1.2], [54, 1.5], [78, 1.0], [83, 1.3], [95, 0.8], [134, -0.5], [140, 0.3], [146, -0.1]]}, {"at": "M", "percent_of_zone": 3.7, "modes_as_cm-1_and_gruneisen_parameter": [[42, 2.2], [47, 2.1], [52, 3.6], [71, 2.3], [89, 0.7], [92, 0.8], [131, -0.5], [138, 0.0], [148, -0.3]]}, {"at": "q = (1/2, 0, 1/3)", "percent_of_zone": 7.4, "modes_as_cm-1_and_gruneisen_parameter": [[41, 1.6], [47, 1.9], [54, 2.6], [76, 1.8], [78, 1.3], [90, 0.7], [127, -0.6], [132, -0.4], [147, -0.3]]}, {"at": "q = (1/6, 1/6, 0)", "percent_of_zone": 7.4, "modes_as_cm-1_and_gruneisen_parameter": [[22, 2.6], [43, 1.9], [46, 4.0], [79, 1.8], [93, 0.9], [96, 0.7], [133, -0.6], [136, -0.2], [145, -0.3]]}, {"at": "q = (1/6, 1/6, 1/3)", "percent_of_zone": 14.8, "modes_as_cm-1_and_gruneisen_parameter": [[35, 2.4], [42, 1.6], [50, 1.3], [78, 1.5], [80, 1.3], [94, 0.9], [131, -0.4], [137, -0.2], [145, -0.3]]}, {"at": "q = (1/3, 1/6, 0)", "percent_of_zone": 14.8, "modes_as_cm-1_and_gruneisen_parameter": [[35, 2.6], [45, 1.9], [50, 3.7], [72, 2.2], [89, 0.7], [91, 0.8], [131, -0.5], [135, -0.3], [150, -0.4]]}, {"at": "q = (1/3, 1/6, 1/3)", "percent_of_zone": 14.8, "modes_as_cm-1_and_gruneisen_parameter": [[43, 2.3], [46, 2.0], [53, 2.1], [77, 1.7], [79, 1.5], [91, 0.9], [127, -0.5], [133, -0.5], [146, -0.3]]}, {"at": "q = (1/6, 1/3, 1/3)", "percent_of_zone": 14.8, "modes_as_cm-1_and_gruneisen_parameter": [[44, 2.1], [51, 1.8], [53, 2.7], [77, 1.6], [80, 1.7], [91, 0.8], [128, -0.5], [135, -0.3], [145, -0.3]]}]}, "measured": ["The measured bulk modulus is 19.4 GPa, by x-ray diffraction under pressure, on a single crystal (quoted by Hsueh et al., Physical Review B, 2000).", "The measured heat capacity is 25.73 J/(K·mol of atoms), at 298 K (quoted by KnowledgeDoor's Elements Handbook).", "The measured linear thermal expansion is −2.28 × 10⁻⁶/K, along c, at 20 °C (quoted by Wikipedia).", "The measured linear thermal expansion is 29.6 × 10⁻⁶/K, in the basal plane, at 20 °C (quoted by Wikipedia).", "Measured: Grüneisen parameter 1.28 (298 K).", "Measured: Grüneisen parameter 1.44 (from thermal expansion, bulk modulus and heat capacity).", "Measured: Grüneisen parameter 0.83 (trigonal, 298 K).", "Measured: bulk modulus 23 GPa (298 K, isothermal).", "Measured: bulk modulus 22 GPa (trigonal).", "Measured: bulk modulus 23 GPa (measurement temperature between 1 and 300 K).", "Measured: density 6.24 g/cm³ (hexagonal (trigonal symmetry), 298 K).", "Measured: density 6.24 g/cm³ (hexagonal-rhombohedral, metallic).", "Measured: heat capacity 25.6 J/(mol K), or 25.6 J/(K·mol of atoms) (hexagonal, 298 K).", "Measured: heat capacity 25.07 J/(mol K) (300 K).", "Measured: heat capacity 25.1 J/(mol K) (hexagonal, 298 K).", "Measured: linear thermal expansion coefficient 17 10⁻⁶/K (273 to 373 K).", "Measured: linear thermal expansion coefficient 27 10⁻⁶/K (in the basal plane, 293 to 333 K).", "Measured: linear thermal expansion coefficient -1.6 10⁻⁶/K (trigonal, single crystal, along c, 293 to 373 K).", "Measured: linear thermal expansion coefficient 16.8 10⁻⁶/K (hexagonal, 293 K).", "Measured: linear thermal expansion coefficient 27.2 10⁻⁶/K (trigonal, single crystal, in the basal plane, 293 to 373 K).", "Measured: linear thermal expansion coefficient 16.7 10⁻⁶/K (hexagonal, 293 K).", "Measured: linear thermal expansion coefficient -1.6 10⁻⁶/K (A8, along c).", "Measured: volume 33.77 Å³/atom (diffraction).", "Measured: volume 33.94 Å³/atom (diffraction)."], "structure": {"cell": {"a": 4.466, "c": 5.949}, "sites": [["Te", "3a", 0.2649, 0, "1/3"]], "relaxed_in": "r²SCAN+rVV10", "starting_structure": "a measured one from the Crystallography Open Database"}, "ground_state": {"method": "r²SCAN+rVV10", "program": "dft", "energy_above_hull_meV_per_atom": 0, "magnetic_order": "none"}, "notes_on_the_results": {"notes": ["As a check, a set that samples the zone more coarsely (3 special wavevectors, in supercells of up to 12 atoms) gives a mean coefficient of 20.0 × 10⁻⁶/K and a mean Grüneisen parameter of 1.02. Along an axis the two sets' coefficients differ by up to 1.0 × 10⁻⁶/K. Both sets were chosen by the learned potential PET-MAD, which gives 23.9 × 10⁻⁶/K for the mean coefficient, on a structure that the potential relaxed and DFT didn't. Both may miss the long waves that move whole chains or molecules.", "By 700 K its length along an axis has changed by over 1.7%, beyond which this first-order theory isn't trusted. At face value, and if the crystal stays solid, its mean coefficients in 10⁻⁶/K are 20.1 at 700 K, 20.1 at 1000 K, 20.2 at 1300 K and an average of 20.1 from 300 to 1000 K, none of which is counted as a result.", "The full quasi-harmonic approximation, which lets the crystal soften as it swells, gives 26.1 × 10⁻⁶/K, which differs by over 15%, and so isn't counted as a result. In our test on alkali halides it was 30 to 60% above measurement in PBEsol, and 10 to 25% in r²SCAN, while the first-order value was within 10% in both. Here the full approximation takes each frequency as a straight line in the strain. In our test on seven cubic crystals, a fifth to a third of its rise over the first-order value came from that simplification.", "In the coarser set of wavevectors, the Grüneisen parameters of the groups of modes differ by up to 0.02, and their mean frequencies by up to 1%.", "Modes with a negative Grüneisen parameter cancel 10% of what the rest adds to the mean coefficient. In the coarser set that share is 10%.", "In DFT the crystal has no imaginary mode at the wavevectors that were calculated for these numbers, near the volume that zero-point motion gives it. It is stable throughout the zone in the learned potential PET-MAD, on a structure that the potential relaxed and DFT didn't. But in the learned potentials PET-OMAD and PET-OMat, which relax the structure in place of DFT, the crystal has imaginary modes of 14i and 7i cm⁻¹ at rest or under a slight strain. None of the distortions that DFT tried, frozen in with nothing relaxed, lowers its energy noticeably. If it has a very soft mode after all, so few wavevectors miss what that adds.", "A separate calculation of its harmonic spectrum, by frozen waves, found no imaginary mode at its own wavevectors.", "The remaining notes are on the crystal's structure and ground state.", "Learned potentials relaxed some other structures of this formula and put them higher, and DFT didn't calculate them, so one may still be lower.", "In r²SCAN+rVV10, a gap as narrow as this crystal's is often half the real one, or less."]}, "run_times": {"this_property": ["The learned potential PET-OMAD, relaxation, and quasi-harmonic phonons in supercells (3-atom unit cell): 71 s on 4 vCPUs (AMD EPYC).", "The learned potential PET-MAD, relaxation, and quasi-harmonic phonons in supercells (3-atom unit cell): 80 s on 4 vCPUs (AMD EPYC).", "The learned potential PET-OMat, relaxation, and quasi-harmonic phonons in supercells (3-atom unit cell): 39 s on 4 vCPUs (AMD EPYC).", "The learned potential PET-MAD, search for soft phonons and shears in small supercells, with nothing relaxed (3-atom unit cell, 19 irreducible q-points): 23 s on 4 vCPUs (AMD EPYC).", "The learned potential PET-OMat, search for soft phonons and shears in small supercells, with nothing relaxed (3-atom unit cell, 19 irreducible q-points): 17 s on 4 vCPUs (AMD EPYC).", "r²SCAN+rVV10 single point, 344 runs: from 8 s (12 atoms, 120 k-points) to 57 s (18 atoms, 100 k-points) on 16 vCPUs (AMD EPYC), summing to 3.5 h.", "r²SCAN+rVV10 single point, 15 runs: from 6 s (3 atoms, 486 k-points) to 17 s (12 atoms, 144 k-points) on 4 vCPUs (AMD EPYC), summing to 2.4 min.", "Together these used 56 vCPU-hours."]}}